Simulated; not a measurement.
{"formula": "BaY2Ga6", "space_group": "P6/mmm", "property": "optical response and colour of a metal", "method": {"name": "r²SCAN", "program": "dft", "known_error": "In our tests on 21 metals, its reflectance near 633 nm missed the measured one by 4 percentage points in the median, but by 19 to 28 in copper, TiN and AuAl₂, and in an earlier test by 38 in VN."}, "notes": ["The spectrum is that of independent particles, without local fields or spin–orbit coupling. The free electrons' damping isn't calculated, but taken as 0.1 eV. The transitions between bands are smeared by 0.1 eV, and their lifetimes, which would smooth peaks and dips, are left out.", "A reflectance is a flat surface's at normal incidence, and the colour is that of its mirror reflection in daylight. They and ε are means over polarisations. The film is free-standing and has that mean ε, and the sunlight is AM1.5G. The sphere is far smaller than the wavelength, and a value for a range is a mean over photon energy. The dip is the lowest clear local minimum from 390 to 750 nm, and its place is only rough.", "The lowest plasmon is taken as the first energy at which ε₁ rises through zero with an ε₂ under 2, or under 5 if that zero is sharp. The strongest peak of energy loss can lie far higher. Over 8 eV ε₁ often grazes zero, so the plasmon can be many eV wide, and another zero could have counted. Its energy hasn't been tested against measurement."], "structure": {"cell": {"a": 7.4, "c": 4.423}, "sites": [["Ba", "1a", 0, 0, 0], ["Y", "2c", "1/3", "2/3", 0], ["Ga", "6k", 0.3388, 0, 0.5]], "relaxed_in": "r²SCAN", "starting_structure": "a calculated one from the Alexandria database"}, "values": {"unscreened_plasma_energy_of_free_electrons_eV": 3.39, "least_unscreened_plasma_energy_over_polarisations_eV": 3.05, "polarisation_of_plasmon_and_onset": "across c", "lowest_plasmon_eV": 12.53, "interband_onset_eV": null, "reflectance_percent": {"450 nm": 40, "550 nm": 40, "633 nm": 49, "650 nm": 51}, "permittivity_at_633_nm": {"ε1": -0.78, "ε2": 14}, "dip_in_reflectance": {"wavelength_nm": 510, "reflectance_percent": 39}, "interband_ε2": {"0.5 eV": 20, "0.75 eV": 15, "1 eV": 21, "1.25 eV": 14, "1.5 eV": 23, "2 eV": 13, "3 eV": 17, "5 eV": 8.2}, "plasmonic_quality_−ε1/ε2_at_633_nm": 0.06, "colour_CIELAB": {"L*": 70, "a*": 6, "b*": 0, "C*": 6}, "sunlight_absorbed_by_an_opaque_piece_percent": 52, "daylight_through_a_10_nm_film_percent": 36, "width_of_hyperbolic_range_eV": 0.0, "absorption_of_a_small_sphere_in_water_um2_per_um3": {"400 to 700 nm": 14, "700 to 1350 nm": 5.3}, "mean_interband_ε2_from_800_to_2500_nm": 18}, "ground_state": {"method": "r²SCAN", "program": "dft", "energy_above_hull_meV_per_atom": 81, "magnetic_order": "none"}, "notes_on_the_results": {"notes": ["The free electrons' plasma energy is 3.39 eV (3.6 across c and 3.0 along c). The plasmon is given for light polarised across c, where the crystal conducts best. That polarisation's ε₁ first rises through zero at 0.79 eV, but with an ε₂ of 17 that is too damped to count as a plasmon. The lowest zero that is sharp, or has little loss, is the plasmon at 12.53 eV.", "Up to 8 eV, the mean ε₂ of the transitions between bands has local peaks of 29 at 1.6 eV and 18 at 3.1 eV. For light polarised across c, the ε₂ of the transitions between bands is already over 1 at 0.3 eV, the lowest energy that is looked at, so no onset is given. A clear window, in which it stays under 1 just above the plasmon, is looked for only where the plasmon lies under 5 eV.", "At 633 nm, by axis, ε is −2.8 + 15i across c and 3.2 + 11i along c. Depending on the polarisation, it reflects 53% across c and 39% along c, a contrast of 14 points.", "Between 0.5 and 5 eV, a small sphere of it in water absorbs with its most prominent peak at 2.09 eV, where its cross-section for each volume is 15 μm² per μm³ and ε is 0.06 + 13i for the polarisation that absorbs most. By 5 eV that cross-section has risen further, to 65. The sphere's plasmon needs ε₁ near −3.5 and a small ε₂.", "From 3.19 eV to 4.55 eV, ε₁ is negative for one polarisation and positive for another, and that is the widest of several such stretches. But to count as hyperbolic it has to be larger in size than ε₂ in both, and no such range is 0.05 eV wide. Within that stretch it comes nearest at 3.75 eV, where ε is −2.8 + 14i across c and 2.4 + 12i along c."]}, "run_times": {"this_property": ["r²SCAN single point with independent-particle optics (9 atoms, 360 k-points, 130 bands, k·p interpolation between the k-points): 2.3 min on 4 vCPUs (Intel Xeon)."]}}